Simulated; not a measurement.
{"step": "Ru(EtCp)(dmpd)* → Ru(cyclo[C(CHCH3)CHCHCHCH])(dmpd)* + H*", "covered_by": "dmpd*, 2 in the cell, or 1.3 a nm²", "abbreviations": {"dmpd": "2,4-dimethylpentadienyl, C7H11", "EtCp": "ethylcyclopentadienyl, C7H9"}, "face": "Ru(0001)", "about": "Part of a network of reactions for the thermal atomic layer deposition of Ru on itself. The slab was cut from the crystal at rev-vdW-DF2's lattice (a = 2.711, c = 4.276 Å), and is 6.4 Å thick, with its lowest 50% of atoms held. In rev-vdW-DF2's tests of this slab with Cl, CO and an adatom, a finer k-mesh than the energies' moved an energy of adsorption by up to 0.01 eV (0.5%), a wider cell (where the site was the same) by 0.01 eV (0.6%), and more held layers by 0.07 eV (3.3%), where the percentages are of those energies' mean size.", "method": "Plane-wave PAW DFT in our DFT code. rev-vdW-DF2 made the structures and vibrations, from starts that learned potentials proposed, and r²SCAN+rVV10, optB88-vdW and RPBE are single points on those structures. optB88-vdW is close kin to rev-vdW-DF2, so their agreement shows little. RPBE has no dispersion, so it binds large fragments too weakly, to the slab and to each other. A star marks what is adsorbed. Energies are electronic, with no zero-point energy unless they say so. PET-MAD ran with D3 dispersion. The slab is Ru100, with its lowest 50 atoms held, in a cell of 1.59 nm² by 27.5 Å, with a dipole correction. Its k-mesh is 2×2 shifted for structures and 3×3 shifted for energies, which are extrapolated from a Gaussian smearing of 0.2 eV. Each energy had a search for lower electronic states. rev-vdW-DF2's also tested for a magnet, and the other methods have spin only where it found one. In a bond or a structure the slab's atoms are marked (s) and the layer's (l), and z is from the slab's highest atom under the layer alone. Atoms count as bonded within 1.22 times the sum of their covalent radii plus 0.1 Å, and hollows of different stacking aren't told apart. Wavenumbers are with the slab held still, so by the reduced mass the stretch of a bond to one of its atoms is too low, by up to about half where that atom is much the lighter. The layer is held still too, so the stretch of a heavy atom's bond to one of its light atoms can be several times too low. The layer's copies are spectators, and whatever the equation names is added to them. Every structure has that same count, which stay whole on the slab but are arranged anew, and its energy is taken against the layer alone, as its own search arranged it, which needn't be the lowest way. What is added can squeeze the spectators into the rest of a small cell, which can cost more than on a wide face at this coverage. Only a metal atom that is added, bare or in a complex, may bond to spectators, and not if one of its ligands is their like. Any other bond to one counts as another species, and so as another step. Whether such a layer would form, or last at a process's temperature, isn't tested here. Each reactant and product is at its lowest found, in a cell of its own with the whole layer. But Ru(EtCp)(dmpd)* was sought by landing the free molecule, so a lower form may lie behind a barrier. A path may pass through such a form, and the values still count from the given one.", "the_layer_alone_in_rev-vdW-DF2": {"copies_by_their_bonds": {"C to 1 Ru (×3); C to 3 Ru (×2); H to 1 Ru": 2}}, "search": "The learned potential PET-MAD began 18 scans and 40 guesses with the bonds half made, tried tops in 64 further arrangements of the spectators, and refined the lowest. DFT tried 3 of its lowest paths, and a lower one may exist. Moves between sites, of the spectators too, are taken to be faster than the step.", "known_errors": ["Against 15 barriers of small molecules on Ru, Rh, Ir and NiAl, derived from measurements (three are those of functionals that match molecular beams, one of them RPBE), the mean absolute error was 0.41 eV (46% of the mean size) in rev-vdW-DF2, 0.50 (55%) in r²SCAN+rVV10, 0.35 (39%) in optB88-vdW and 0.16 (18%) in RPBE. On average rev-vdW-DF2 put the 7 from the gas 0.56 eV (77%) too low, the 5 splittings on the surface 0.29 eV (31%) too low and the 3 recombinations 0.28 eV (22%) too high. In rev-vdW-DF2, 29 differences between them of over 0.2 eV (0.87 on average) were 58% off, and 86% had the right sign. So rev-vdW-DF2 missed our pass mark (0.2 eV and 25%, with differences under 50% off and 85% right in sign). RPBE met it. Trends between faces are barely tested. No measured case had a halogen, a precursor or a large ligand, or was on Mo or a silicide.", "In all 26 whole reactions that were checked against tabulated enthalpies (of metal halides, carbonyls and RuO₄), all four methods put the way from the gaseous precursor to the film too far uphill, by a mean 1.6 to 1.9 eV a molecule (47% to 57% of the mean size). Their spread doesn't show this error, and how it's shared among the steps is unknown.", "That check is of clean faces. Among spectators only two values were checked, water's binding among O on Ru and CO's barrier to burning among O on Rh (with 0.44 of a layer, against the measured 0.5), and the mean absolute error was 0.18 eV (20% of the mean size) in rev-vdW-DF2, 0.33 (37%) in r²SCAN+rVV10, 0.18 (21%) in optB88-vdW and 0.27 (30%) in RPBE. These are too few for a pass.", "A lower arrangement may exist. A fragment that is no step's reactant has seldom had such a start.", "Of 161 random states and tops on covered faces, a search twice as long from another seed found one lower by over 0.1 eV for 29 (18%), by 1.12 eV at most, and only a higher one for 25. It found one for 1 of the 2 that had none.", "In 14 random cases with no spin in the narrower cells, VASP's r²SCAN+rVV10 gave the saddles' heights over their two ends within 0.008 eV of this program's on average (1.0% of their mean size), and 0.04 eV at worst."], "outcome": "The top is a saddle that was converged on DFT's forces, with a negative curvature along its mode. DFT relaxations from its two sides gave the structures before and after it. Those could stop at 0.05 eV/Å, so either may be a shelf and no true minimum.", "top_above_the_reactants_eV": {"covered": {"rev-vdW-DF2": 0.53, "r²SCAN+rVV10": 0.5, "optB88-vdW": 0.73, "RPBE": 1.11, "range": "0.61 eV, 85% of their mean size (0.23 eV without RPBE)"}, "clean": {"rev-vdW-DF2": 0.31, "r²SCAN+rVV10": 0.33, "optB88-vdW": 0.43, "RPBE": 0.55}}, "top_above_the_free_molecule_eV": {"covered": {"rev-vdW-DF2": -0.64, "r²SCAN+rVV10": -0.99, "optB88-vdW": -0.64, "RPBE": 2.04, "range": "3.03 eV, 281% of their mean size (0.35 eV without RPBE)", "signs": "differ, but only by RPBE's"}, "clean": {"rev-vdW-DF2": -1.19, "r²SCAN+rVV10": -1.6, "optB88-vdW": -1.06, "RPBE": 1.18}}, "rise_of_the_top_from_the_clean_face_eV": {"rev-vdW-DF2": 0.55, "r²SCAN+rVV10": 0.61, "optB88-vdW": 0.42, "RPBE": 0.86, "range": "0.44 eV, 72% of their mean size (0.19 eV without RPBE)", "signs": "agree"}, "rates": {"about": "By transition-state theory, at kT/h over the highest in free energy of the top and the two sides, with no tunnelling, diffusion or count of equivalent paths. Where two fragments meet, a constant is per site, and is to be multiplied by both coverages. The adsorbate's atoms vibrate harmonically on a rigid slab, with imaginary modes and those under 50 cm⁻¹ raised to that, which understates the entropy of what is loosely bound. They leave out the layer's own vibrations and the entropy of its arrangements. The products apart have no energy here, so no rise to them is counted.", "°C": [200, 300, 400], "forward": {"rev-vdW-DF2_zero_point_change_to_the_top_eV": -0.18, "rev-vdW-DF2_prefactor_over_the_top_at_300_°C_per_s": "2.3e+12", "log10_rate_constant_per_s": {"rev-vdW-DF2": [8.5, 9.3, 9.8], "r²SCAN+rVV10": [8.8, 9.5, 10.0], "optB88-vdW": [6.4, 7.5, 8.3], "RPBE": [2.4, 4.2, 5.5], "range": [6.4, 5.3, 4.5], "range_without_RPBE": [2.4, 2.0, 1.7]}}, "from_the_gas": {"about": "Of an ideal gas that is trapped at every collision, and then either leaves or takes this step, on 15 sites a nm². It assumes a free way to where the path begins, which may be a ready hole in the layer, so the real chance may be orders of magnitude lower.", "collisions_per_site_and_s_at_10_Pa": [4700.0, 4300.0, 4000.0], "log10_chance_per_collision_if_the_way_in_is_free": {"rev-vdW-DF2": [0.0, 0.0, 0.0], "r²SCAN+rVV10": [0.0, 0.0, 0.0], "optB88-vdW": [0.0, 0.0, 0.0], "RPBE": [-25.2, -21.6, -19.0], "range": [25.2, 21.6, 19.0], "range_without_RPBE": [0.0, 0.0, 0.0]}}}, "in_rev-vdW-DF2": {"apart": {"Ru(EtCp)(dmpd)*": "no bond to the slab", "H*": "H to 3 Ru"}, "along_the_path": {"before": {"eV_against_the_top_on_the_structures_mesh": -0.31, "parting_C24–H26_Å": 1.12, "bonded": "C to 1 Ru (×2)"}, "top": {"eV_against_the_top_on_the_structures_mesh": 0.0, "parting_C24–H26_Å": 1.42, "bonded": "C to 1 Ru (×4); H to 1 Ru"}, "after": {"eV_against_the_top_on_the_structures_mesh": -0.7, "parting_C24–H26_Å": 2.4, "bonded": "C to 1 Ru (×4); H to 3 Ru"}}, "at_the_top": {"bonds_to_the_slab_Å": {"C24–Ru(s)": [2.37], "H26–Ru(s)": [1.7], "C28–Ru(s)": [2.29], "C32–Ru(s)": [2.52], "C34–Ru(s)": [2.37]}, "own_bonds_Å": {"Ru1–C2": 2.14, "Ru1–C5": 2.17, "C2–C5": 1.44, "C5–C6": 1.51, "Ru1–C10": 2.2, "C5–C10": 1.43, "Ru1–C12": 2.15, "C10–C12": 1.44, "Ru1–C13": 2.15, "C12–C13": 1.44, "C12–C16": 1.51, "C20–C24": 1.52, "Ru1–C27": 2.38, "C24–C27": 1.47, "Ru1–C28": 2.34, "C27–C28": 1.46, "Ru1–C30": 2.22, "C28–C30": 1.46, "Ru1–C32": 2.17, "C30–C32": 1.45, "Ru1–C34": 2.24, "C27–C34": 1.47, "C32–C34": 1.48}, "bader_charge_e": -0.23, "bader_charges_e": {"Ru1": 0.68, "C2": -0.12, "C5": -0.07, "C6": 0.03, "C10": -0.1, "C12": -0.07, "C13": -0.11, "C16": 0.03, "C20": 0.02, "C24": -0.07, "C27": -0.09, "C28": -0.18, "C30": -0.16, "C32": -0.19, "C34": -0.21}, "work_function_eV": {"the_layer_alone": 3.85, "with_it": 3.32}, "wavenumbers_cm-1": "791i 35 38 49 69 74 79 89 142 144 151 168 181 204 211 222 233 245 265 296 319 357 378 400 415 418 428 434 450 460 506 525 541 574 593 611 664 687 699 764 771 792 806 847 849 852 899 912 939 947 957 964 970 978 994 1009 1012 1016 1022 1034 1044 1113 1144 1173 1190 1237 1264 1287 1290 1326 1340 1345 1354 1357 1365 1376 1414 1420 1422 1430 1431 1443 1447 1467 1475 1808 2895 2925 2929 2953 2966 2983 2983 2987 3001 3002 3011 3013 3036 3077 3087 3095 3106 3117 3129", "to_the_nearest_spectators_Å": ["H33–H(l) 2.15", "H25–H(l) 2.42"], "structure_Å": "Ru1 0.00 0.00 4.09; C2 -0.47 -1.56 5.46; H3 0.37 -1.84 6.11; H4 -1.01 -2.43 5.07; C5 -1.29 -0.42 5.77; C6 -2.80 -0.52 5.71; H7 -3.19 -0.84 6.69; H8 -3.11 -1.28 4.98; H9 -3.27 0.43 5.45; C10 -0.71 0.86 5.98; H11 -1.41 1.70 6.10; C12 0.66 1.22 5.72; C13 1.65 0.22 5.45; H14 1.78 -0.65 6.09; H15 2.59 0.60 5.04; C16 0.99 2.69 5.60; H17 1.35 3.08 6.57; H18 0.12 3.29 5.30; H19 1.80 2.85 4.87; C20 -2.55 2.59 3.04; H21 -1.90 3.32 2.53; H22 -3.56 3.02 3.05; H23 -2.20 2.46 4.08; C24 -2.55 1.25 2.32; H25 -3.21 0.52 2.82; H26 -3.58 1.46 1.37; C27 -1.23 0.62 2.14; C28 0.06 1.32 2.15; H29 0.19 2.37 2.40; C30 1.12 0.32 2.20; H31 2.19 0.53 2.31; C32 0.53 -1.00 2.23; H33 1.07 -1.94 2.35; C34 -0.93 -0.82 2.22; H35 -1.67 -1.59 2.44; Ru(s) -2.64 1.35 -0.05; Ru(s) 0.11 1.38 -0.13; Ru(s) 1.44 -1.02 -0.12; Ru(s) -1.28 -1.03 -0.12; H(l) 0.29 -3.91 2.02; H(l) -4.83 -1.27 2.85"}}, "notes": ["Ru(EtCp)(dmpd)* is bound differently on the clean face (C to 1 Ru (×2)), so the two faces' values are of unlike states.", "In RPBE the reactant lies above the free molecule at this structure, so barriers and rates from that state mean little there."], "doubts": ["The barrier to getting through the layer from the gas has no estimate here, and may be what limits this step."], "run_times": ["a search for a fragment's layers with the learned potential PET-MAD (244 atoms): 5,777 s on 16 vCPUs (AMD EPYC).", "anneals by molecular dynamics, and relaxations with a learned potential, and not DFT (136 atoms): 109 s on one shared H100.", "relaxations with a learned potential, and not DFT (136 atoms): 1 s on one shared H100.", "rev-vdW-DF2 relaxation of a slab in our DFT code, 4 runs (136 atoms): 282 to 364 s each on 16 vCPUs (AMD EPYC).", "rev-vdW-DF2 single point on a slab in our DFT code, with a search for lower electronic states, 3 runs (136 to 171 atoms): 88 to 958 s each on 16 vCPUs (AMD EPYC).", "a search for a fragment's poses with the learned potential PET-MAD (135 atoms): 786 s on 16 vCPUs (AMD EPYC).", "a search for a step's saddles with the learned potential PET-MAD, 2 runs (135 to 171 atoms): 1,796 to 1,932 s each on 16 vCPUs (AMD EPYC, Intel Xeon).", "a search for a fragment's poses among spectators with the learned potential PET-MAD (171 atoms): 518 s on 16 vCPUs (AMD EPYC).", "rev-vdW-DF2 search for a saddle and its ends in our DFT code, with the learned potential PET-MAD choosing the steps (171 atoms): 3,578 s on 16 vCPUs (AMD EPYC).", "r²SCAN+rVV10 single point on a slab in our DFT code, with a search for lower electronic states, 2 runs (136 to 171 atoms): 525 to 697 s each on 16 vCPUs (AMD EPYC, Intel Xeon).", "optB88-vdW single point on a slab in our DFT code, with a search for lower electronic states, 2 runs (136 to 171 atoms): 137 to 160 s each on 16 vCPUs (AMD EPYC).", "RPBE single point on a slab in our DFT code, with a search for lower electronic states, 2 runs (136 to 171 atoms): 97 to 114 s each on 16 vCPUs (AMD EPYC).", "rev-vdW-DF2 force constants of an adsorbate by finite differences in our DFT code, 6 runs (171 atoms): 1,522 to 3,333 s each on 16 vCPUs (AMD EPYC, Intel Xeon)."]}